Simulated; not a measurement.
{"formula": "Mn3Co", "space_group": "Immm", "property": "altermagnetism and spin splitting", "method": {"name": "r²SCAN", "program": "dft", "known_error": "Its classing of a given order agreed with a second analysis for all 137 antiferromagnets in our tests, so it is as sure as the calculated order and structure."}, "notes": ["These values belong to the calculated collinear order, which may well not be the real one, and another order would have others.", "The remaining notes are on the crystal's structure and ground state.", "r²SCAN puts the magnetic metals Cr, Fe and Co too low in energy beside many of their compounds, so one that has been made can seem unstable, most of all where that element is among its competing phases.", "r²SCAN can give a metal moments that are too large, or that the real one lacks, and can choose the wrong order.", "r²SCAN's large moments on Mn made several metals' volumes over 5% too large in our tests."], "caution": "The crystal's structure or ground state is in some doubt; see the notes after the results.", "values": {"is_altermagnet": false, "largest_spin_moment_within_a_sphere_μB": 3.49}, "structure": {"cell": {"a": 3.097, "b": 4.117, "c": 8.113}, "sites": [["Mn", "2a", 0, 0, 0], ["Mn", "4j", 0.5, 0, 0.2535], ["Co", "2c", 0.5, 0.5, 0]], "relaxed_in": "r²SCAN", "starting_structure": "a calculated one from the Open Quantum Materials Database"}, "ground_state": {"method": "r²SCAN", "program": "dft", "energy_above_hull_meV_per_atom": 46, "magnetic_order": "antiferromagnetic", "kind_of_order_is_decided_in_this_method": false}, "notes_on_the_results": {"notes": ["In the calculated order, spins are parallel out to 2.53 Å, and opposed in all of the Mn1–Mn2 pairs at 2.57 Å and in none of the Co–Mn1 pairs at 2.58 Å. An element's sites are numbered as they come in the structure. The real crystal's pattern can be another.", "It isn't an altermagnet, since a translation takes one spin's atoms to the other's, which makes the two spins' bands the same at every k-point. None of the orders that were searched is one.", "The remaining notes are on the crystal's structure and ground state.", "The crystal's relaxation began in space group Fm-3m with 4 atoms in the primitive cell, and didn't keep that symmetry.", "The magnetic order is undecided, since the runs disagree on how the lowest states rank.", "Against the structure on which the magnetic orders were first compared, the lowest one's relaxation strains the crystal by up to 36.3%."]}}